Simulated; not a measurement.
{"material": "amorphous Al₅₄Hf₃₂Ta₁₄ oxide", "nominal_atomic_percent": {"Al": 19.29, "Hf": 11.43, "O": 64.29, "Ta": 5.0}, "how_its_cells_were_made": "The learned potential PET-MAD-S 1.6 cooled 6 melts of about 99 atoms (starting temperature 4000 to 4400 K) at 89 to 96 K/ps, with its pressure corrected to DFT's, to 45% of their starting temperature, and then to 300 K in a few ps. VASP, in r²SCAN+rVV10 without spin, then relaxed each glass's atoms and volume at 0 K. Springs kept the hot anions from pairing. So fast a quench leaves more disorder than a real glass has, and the composition may really crystallise or unmix.", "cell": "Number 1 of 6. One cell's values scatter about the glass's.", "atoms_in_the_cell": {"Al": 19, "Hf": 11, "O": 63, "Ta": 5}, "structure": {"method": "A learned potential's quench, last relaxed in r²SCAN+rVV10 by our DFT code.", "cubic_cell_side_angstrom": 10.447, "positions_angstrom": {"Al": [[7.98, 9.49, 9.23], [4.76, 9.31, 8.99], [2.14, 4.6, 8.41], [6.42, 9.74, 3.99], [8.39, 4.68, 4.38], [5.49, 6.57, 4.96], [2.05, 7.6, 8.98], [4.68, 6.49, 7.73], [5.62, 5.87, 0.45], [9.82, 3.32, 8.44], [9.15, 9.42, 1.94], [4.86, 0.73, 1.41], [8.62, 4.57, 0.54], [2.17, 6.19, 0.78], [5.98, 10.04, 6.79], [4.5, 8.32, 1.25], [1.64, 9.42, 1.2], [7.04, 1.85, 10.33], [0.5, 7.63, 3.28]], "Hf": [[0.49, 0.94, 3.75], [9.22, 8.42, 6.32], [1.92, 2.46, 0.49], [5.78, 2.39, 5.34], [8.63, 1.07, 5.92], [10.26, 0.54, 9.27], [7.94, 2.23, 2.69], [2.7, 0.77, 6.77], [7.38, 7.16, 2.51], [4.76, 3.41, 8.26], [0.86, 3.85, 5.5]], "O": [[5.55, 7.97, 3.86], [2.35, 7.85, 4.0], [2.06, 4.06, 3.82], [5.03, 10.2, 5.21], [5.6, 2.27, 9.55], [6.5, 1.3, 1.48], [2.54, 9.52, 5.76], [7.32, 6.13, 4.25], [3.57, 1.87, 1.32], [1.24, 0.45, 0.39], [1.19, 7.91, 7.51], [4.57, 5.28, 4.13], [3.08, 8.95, 2.04], [0.12, 2.46, 9.77], [3.98, 7.23, 6.07], [6.13, 6.41, 6.66], [7.6, 9.19, 2.77], [3.88, 6.68, 0.79], [8.87, 4.17, 2.61], [7.41, 5.73, 0.95], [6.75, 1.19, 6.76], [4.56, 2.53, 3.74], [8.67, 4.53, 6.22], [2.46, 0.45, 3.56], [8.1, 2.93, 0.68], [9.23, 9.61, 7.92], [7.43, 9.28, 5.75], [2.83, 3.17, 9.21], [1.25, 6.35, 2.31], [5.04, 10.11, 2.79], [7.12, 3.45, 4.27], [9.95, 10.21, 5.2], [5.1, 4.49, 1.51], [8.54, 6.92, 7.44], [3.85, 7.81, 8.7], [0.74, 2.54, 2.27], [1.45, 0.4, 8.16], [3.65, 5.07, 7.68], [10.35, 4.82, 0.67], [0.12, 7.61, 5.04], [1.84, 5.91, 9.47], [6.45, 9.1, 8.43], [4.1, 2.35, 6.66], [0.72, 4.03, 7.57], [9.15, 9.3, 0.14], [6.25, 3.82, 6.9], [0.49, 9.35, 2.57], [1.59, 8.08, 0.11], [9.57, 2.35, 4.6], [6.07, 7.65, 1.0], [4.63, 9.82, 0.19], [8.05, 0.77, 9.47], [7.13, 1.01, 4.24], [10.21, 5.04, 4.27], [1.81, 5.58, 5.96], [5.76, 5.55, 9.06], [1.49, 1.9, 5.51], [9.33, 7.5, 2.44], [8.54, 4.45, 9.01], [2.37, 4.38, 1.36], [4.39, 10.35, 7.69], [9.48, 1.89, 7.51], [9.28, 0.74, 2.44]], "Ta": [[3.52, 9.47, 3.97], [0.47, 4.49, 2.48], [7.56, 5.3, 7.49], [3.91, 4.06, 2.9], [2.07, 7.39, 5.87]]}}, "density": {"method": "The volume that VASP's r²SCAN+rVV10 gave after the learned potential's quench.", "known_error": "It was 4% from the measured density (root mean square) in 45 oxide glasses and dense films.", "g_per_cm3": 6.39}, "thermal_conductivity": {"method": "Calculated by the harmonic theory of Allen and Feldman, in r²SCAN+rVV10 without spin, by our plane-wave PAW DFT code. That relaxed the cell's atoms again at its volume, to 0.003 eV/Å, and found its force constants by perturbation theory, at 500 eV and Γ. They were interpolated to 4×4×4 wavevectors, with the long-ranged forces of the Born charges. A mode's diffusivity sums its couplings to the others by the heat flux, and we gave that sum's delta function a Gaussian's standard deviation of 1.4 meV, which is four spacings of the lower half of the modes. The modes have Bose–Einstein statistics, and the structure is frozen at every temperature. Anharmonicity, the long free paths of sound waves, any electrons' heat and a film's interfaces are left out.", "known_error": "It usually reads low, and it failed its check on films. For about 55 bulk oxide glasses at room temperature, it gave a median 0.8 of the measured value, and 0.65 to 1.1 for eight in ten. About a quarter of those were measured as diffusivities, which we multiplied by our own heat capacities. For 19 oxide and nitride films the median was 0.8 too, but that range was 0.5 to 1.6, and it predicted the changes between one laboratory's films no better than assuming none. In–Zn and In–Ga–Zn oxides read 0.45 to 0.75, and no oxide of Hf or Zr could be checked. Other temperatures are nearly unchecked, and the cold values can be much lower still, as Si₃N₄'s was at 100 K.", "cautions": ["Some of these results are doubtful; see the notes after them."], "at_300_k_w_per_m_k": 0.929, "along_x_y_and_z_at_300_k_w_per_m_k": [0.941, 0.842, 1.01], "by_temperature_w_per_m_k": {"100 K": 0.4, "150 K": 0.589, "200 K": 0.737, "250 K": 0.848, "300 K": 0.929, "400 K": 1.04, "500 K": 1.1, "600 K": 1.13}, "notes_on_the_results": {"cautions": ["In this cell, some interpolated modes away from Γ are imaginary, and are left out."]}}, "dielectric_response": {"method": "Perturbation theory in r²SCAN+rVV10 by our DFT code, on a shifted 2×2×2 mesh, with the ions' part from the harmonic modes at Γ. One soft mode can dominate that part in a cell.", "known_error": "These weren't themselves checked against measurements. In 356 oxide cells both constants were a median 2% above those of a method in VASP, whose static constant erred by about 25% against measured oxides. That one was 1.6 to 1.8 times too high for five of nine films with much La or Zr, and only 0.4 to 0.6 of the four highest measured constants, those of Nb₂O₅, SrTa₂O₆, LaLuO₃ and a bismuth borate.", "electronic_dielectric_constant": 3.64, "static_dielectric_constant": 17.5, "mean_born_charges_e": {"Al": 2.98, "Hf": 4.78, "O": -2.16, "Ta": 5.4}}, "run_times": ["r²SCAN+rVV10 relaxation, perturbation theory with a field and Allen–Feldman sums in our DFT code (98 atoms): 519 s on 16 vCPUs (AMD EPYC)."]}